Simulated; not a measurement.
{"formula": "HgCdSeS", "space_group": "R3m", "property": "surface energy and band edges", "of": {"face": "(0 1 -1 5)", "terminations": ["Cd, with S at 0.43 Å beneath it as cut", "Se, with Hg at 0.26 Å beneath it as cut"]}, "method": {"name": "r²SCAN+rVV10 on a slab", "program": "dft"}, "notes": ["The cut breaks 2.6 Cd–S (2.56 Å), 2.6 Hg–S (2.55 Å) and 2.6 Hg–Se (2.64 Å) bonds per nm², for the two new faces together.", "The slab's two sides differ, so its energy and stress are their means, and any pair of numbers is in the order of the terminations.", "The slab is bare and stoichiometric. A learned potential (PET-OMat) chose its cut.", "The values leave out spin–orbit coupling.", "The remaining notes are on the crystal's structure and ground state.", "The ground state's two gaps alone don't show whether spin–orbit coupling has inverted the bands."], "caution": "Some of these results are doubtful; see the notes after them.", "structure": {"cell": {"a": 4.239, "c": 20.782}, "sites": [["Hg", "3a", 0, 0, 0], ["Cd", "3a", 0, 0, 0.4917], ["Se", "3a", 0, 0, 0.6192], ["S", "3a", 0, 0, 0.1227]], "relaxed_in": "r²SCAN+rVV10", "starting_structure": "a calculated one from the Alexandria database", "slab": {"atoms": 32, "thickness_A": 22.0, "surface_cell": {"a": 4.24, "b": 9.48, "gamma": 77.1}}}, "values": {"mean_surface_energy_J_per_m2": null, "ionisation_energy_eV": null, "electron_affinity_eV": null}, "ground_state": {"method": "r²SCAN+rVV10", "program": "dft", "energy_above_hull_meV_per_atom": 37, "magnetic_order": "none"}, "notes_on_the_results": {"notes": ["As cut, the slab seems to have an electric field inside, from a polar cut or from charge that passes between its sides, and it wasn't relaxed. Another termination of this face needn't have one. Such a field tilts a slab's levels, and makes its energy depend on its thickness. So its figures are unreliable, and none is given as a value.", "The remaining notes are on the crystal's structure and ground state.", "In r²SCAN+rVV10, a gap as narrow as this crystal's is often half the real one, or less."], "on_the_method": {"known_error": "None applies, since it gives no value."}}, "run_times": {"this_property": ["The learned potential PET-OMat, first guess at the structure, which DFT may not use (4 atoms): 7 s on 4 vCPUs (Intel Xeon).", "The learned potential PET-OMat, screening and relaxations of candidate slabs, 4 runs (at most 128 atoms): from 33 s (1 face) to 4.4 min (12 faces) on 16 vCPUs, summing to 6.8 min.", "r²SCAN+rVV10 relaxation in a fixed cell, 8 runs (cell with vacuum): from 31 s (28 atoms, 9 k-points, 6 steps) to 97 s (40 atoms, 12 k-points, 6 steps) on 16 vCPUs (AMD EPYC), summing to 8.4 min.", "r²SCAN+rVV10 single point, 22 runs: from 23 s (28 atoms, 8 k-points, cell with vacuum) to 4.0 min (56 atoms, 49 k-points, cell with vacuum) on 16 vCPUs (AMD EPYC), summing to 26 min.", "r²SCAN+rVV10 single point, 7 runs: from 15 s (4 atoms, 256 k-points) to 1.8 min (4 atoms, 2,002 k-points) on 4 vCPUs (AMD EPYC), summing to 5.5 min.", "r²SCAN+rVV10 single point with band energies, 4 runs (cell with vacuum): from 78 s (28 atoms, 28 k-points, bands at 26 k-points) to 1.8 min (40 atoms, 21 k-points, bands at 21 k-points) on 16 vCPUs (AMD EPYC), summing to 6.0 min.", "r²SCAN+rVV10 single point with band energies (4 atoms, 196 k-points, bands at 1 k-point): 10 s on 4 vCPUs (AMD EPYC).", "HSE06 single point with band energies, 2 runs (4 atoms, 196 k-points): 17 s (bands at 1 k-point) and 19 s (bands at 3 k-points) on 16 vCPUs (AMD EPYC).", "HSE06 single point, 3 runs (28 atoms, cell with vacuum): from 13 min (9 k-points) to 20 min (8 k-points) on 16 vCPUs, summing to 49 min.", "Together these used 26 vCPU-hours.", "These runs were for 7 cuts of its faces together."]}}